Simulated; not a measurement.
{"formula": "KTl2TaS4", "space_group": "Pmn2_1", "property": "Bader charges", "method": {"name": "r²SCAN+rVV10, with Bader's analysis of the density", "program": "our DFT code", "known_error": "In our tests on over 100 crystals, our DFT code's and VASP's mean charges of an element differed by 0.01 e in the median, and by about 0.3 e at most, in perchlorates, where our DFT code's match a calculation with all the electrons."}, "notes": ["Sites are numbered by element in the order of the structure's list, and are given only where an element's atoms differ by 0.05 e or more.", "A Bader charge is not an oxidation state: in a salt it's usually smaller, and in an alloy it also counts how the atoms share the space.", "Our own script averages the atoms' charges, and gives any maximum of the density on a bond between two like atoms of a non-metal or metalloid to those atoms.", "The values leave out spin–orbit coupling.", "The remaining notes are on the crystal's structure and ground state.", "The gap in r²SCAN+rVV10 is typically 20 to 30% too narrow, by our tests.", "With spin–orbit coupling a gap in r²SCAN+rVV10 is usually too narrow, so it needn't be nearer the real one than the gap without."], "structure": {"cell": {"a": 8.642, "b": 9.368, "c": 6.232}, "sites": [["K", "2a", 0, 0.0997, 0], ["Tl", "4b", 0.1973, 0.3441, 0.4784], ["Ta", "2a", 0, 0.7899, 0.5803], ["S", "2a", 0, 0.0249, 0.4961], ["S", "2a", 0, 0.7738, 0.9462], ["S", "4b", 0.224, 0.6772, 0.4814]], "relaxed_in": "r²SCAN+rVV10", "starting_structure": "a calculated one from the Alexandria database"}, "values": {"mean_charges_e": {"K": 0.84, "Tl": 0.61, "Ta": 2.07, "S": -1.03}, "charges_of_unlike_sites_e": {"S1": -1.08, "S2": -0.97, "S3": -1.04}, "mean_basin_volumes_Å3": {"K": 22.6, "Tl": 32.7, "Ta": 15.0, "S": 36.2}}, "ground_state": {"method": "r²SCAN+rVV10", "program": "our DFT code", "energy_above_hull_meV_per_atom": 61, "magnetic_order": "none"}, "run_times": {"this_property": ["Our DFT code, r²SCAN+rVV10 single point with Bader charges (16 atoms, 72 k-points): 90 s on 4 vCPUs (Intel Xeon)."]}}